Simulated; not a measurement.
{"formula": "SrSi7P10", "space_group": "P1", "property": "doping limits", "method": {"name": "r²SCAN supercells of the charged native defects, at one k-point, corrected for their size, and set against HSE06's band edges", "program": "VASP 6.6.1, with our DFT code for the band edges and the permittivity, and pydefect 0.10.1 for the correction", "known_error": "Where two crystals' limits differed by 0.75 eV or more, the one with the lower value had reached the higher measured carrier density in 26 of 26 p-type pairs, mostly against three oxides, and 36 of 47 n-type ones, and in wide gaps the limits can be too hopeful by 0.7 eV or more."}, "notes": ["The limits are from vacancies of Sr, Si and P; interstitial Sr, Si and P; the antisites P on Sr, P on Si, Sr on P, Si on Sr and Si on P. Of the sites of Si and P, only three each were calculated. Net charges are in brackets, with any spin. With its electrons paired, each is taken at its usual charges, or, if it has none, at growing charges of both signs, up to one that is too great for it, and beyond 4 only as far as its ions' full charges lead. Unpaired electrons are tried where one of those states has a level for them. A listed state needn't be the defect's stable one anywhere in the gap, and at a high charge may include carriers that the host traps beside it. The supercell has 54 atoms, and its images lie 9.5 Å apart. There, at one mean-value k-point, away from Γ, VASP relaxed 112 defect structures with PBEsol, and then, with r²SCAN, each defect's best at each charge that it held. A relaxation stops, often at its first step in the second functional, once it is predicted to gain under 4 meV more in the first or 8 meV in the second, and that gain is counted. One that runs out of steps may have up to 50 meV left. The size correction (after Kumagai and Oba) uses a static permittivity of 14.8 to 19.0 by axis.", "A limit is the Fermi level at which the first of these native defects costs nothing, and says nothing of whether a dopant dissolves or is shallow."], "structure": {"cell": {"a": 6.185, "b": 8.095, "c": 8.193, "alpha": 106.77, "beta": 99.14, "gamma": 105.19}, "sites": [["Sr", "1a", -0.0001, 0.0031, 0.0009], ["Si", "1a", 0.0431, 0.8233, 0.4481], ["Si", "1a", 0.2342, 0.5837, 0.0865], ["Si", "1a", 0.4197, 0.2963, 0.7406], ["Si", "1a", 0.4875, 0.6384, 0.5226], ["Si", "1a", 0.5702, 0.0096, 0.363], ["Si", "1a", 0.6662, 0.3803, 0.1713], ["Si", "1a", 0.9501, 0.4617, 0.6196], ["P", "1a", 0.1027, 0.3513, 0.8182], ["P", "1a", 0.2136, 0.7252, 0.6468], ["P", "1a", 0.28, 0.092, 0.4569], ["P", "1a", 0.3508, 0.4269, 0.2509], ["P", "1a", 0.443, 0.8462, 0.081], ["P", "1a", 0.5452, 0.1608, 0.9139], ["P", "1a", 0.6722, 0.5546, 0.7285], ["P", "1a", 0.7579, 0.9046, 0.5586], ["P", "1a", 0.8392, 0.2518, 0.3473], ["P", "1a", 0.9161, 0.6389, 0.1644]], "relaxed_in": "r²SCAN", "starting_structure": "a calculated one from the Open Quantum Materials Database"}, "values": {"host_band_gap_eV": 1.36, "p_type_limit_above_valence_band_eV": 0.4, "n_type_limit_below_conduction_band_eV": -0.51, "growth_for_these_limits": "the best for each doping"}, "ground_state": {"method": "r²SCAN", "program": "our DFT code", "energy_above_hull_meV_per_atom": 0, "magnetic_order": "none"}, "notes_on_the_results": {"notes": ["Aligned by the mean electrostatic potential, HSE06's valence-band top lies 0.28 eV below r²SCAN's, and its conduction-band bottom 0.08 eV above r²SCAN's, whose gap is 1.00 eV with the supercell's settings. The chemical potentials are bounded by the crystal's competing phases, calculated in our DFT code with r²SCAN at 0 K. Any lower form of its own formula is ignored.", "p-type limit: 0.40 eV, counted from the valence-band top into the gap. With the Fermi level there, interstitial Si (2+) costs nothing. This is in the growth that favours p-type doping most, with chemical potentials, counted from the elements at 0 K, of −3.10 eV for Sr, −0.31 eV for Si and −0.08 eV for P, in equilibrium with solid SiP₂ from the Materials Project and solid Sr₃Si₈P₁₄ (structure by analogy). The limit depends on how stable solid Sr₃Si₈P₁₄ really is, for which only a predicted structure was used.", "In that growth, with the Fermi level at the valence-band top, the formation energies, in the order in which the donors would pin it, are −0.80 eV for interstitial Si (2+), −1.16 eV for interstitial P (3+), −0.45 eV for interstitial Si (3+, spin 1/2), −0.11 eV for P on Si (+), 0.01 eV for interstitial P (2+, spin 1/2), 0.70 eV for interstitial Si (4+), 0.58 eV for P on Sr (3+), 0.49 eV for P on Sr (2+, spin 1/2), 0.30 eV for interstitial P (+), 1.19 eV for Si on Sr (3+, spin 1/2), 2.26 eV for Sr on P (5+), 1.38 eV for Sr on P (3+), 1.07 eV for Si on Sr (2+), 1.69 eV for the P vacancy (3+), 0.63 eV for the P vacancy (+), 0.64 eV for P on Sr (+), 1.44 eV for Sr on P (2+, spin 1/2), 1.53 eV for interstitial Sr (2+), 1.60 eV for the P vacancy (2+, spin 1/2), 1.17 eV for Si on Sr (+, spin 1/2) and 1.83 eV for Sr on P (+). Where a defect costs more at a greater charge, by these energies it never takes that charge with the Fermi level in the gap. For a lower form of the P vacancy (3+) there is only a rough estimate from PBEsol, by which it would pin the Fermi level later. Interstitial Si (2+) has 3 P at 2.29 to 2.34 Å, and one Sr atom has moved 0.9 Å away from it.", "n-type limit: −0.51 eV, counted from the conduction-band bottom into the gap, and so inside the band. Only with the Fermi level there would the Sr vacancy (2−) cost nothing. This is in the growth that favours n-type doping most, with chemical potentials, counted from the elements at 0 K, of −2.93 eV for Sr, −0.16 eV for Si and −0.21 eV for P, in equilibrium with solid SiP from the Materials Project and solid Sr₃Si₈P₁₄ (structure by analogy). The limit depends on how stable solid Sr₃Si₈P₁₄ really is, for which only a predicted structure was used.", "In that growth, with the Fermi level at the conduction-band bottom, the formation energies, in the order in which the acceptors would pin it, are 1.01 eV for the Sr vacancy (2−), 2.15 eV for the Si vacancy (4−), 2.04 eV for the P vacancy (3−), 1.68 eV for the P vacancy (2−, spin 1/2), 0.93 eV for Si on P (−), 1.15 eV for the P vacancy (−), 3.67 eV for P on Sr (3−), 3.88 eV for interstitial P (3−), 1.43 eV for P on Sr (−), 1.63 eV for the Sr vacancy (−, spin 1/2), 3.26 eV for P on Sr (2−, spin 1/2), 3.63 eV for interstitial P (2−, spin 1/2), 2.30 eV for interstitial P (−) and 3.45 eV for Sr on P (−). Where a defect costs more at a greater charge, by these energies it never takes that charge with the Fermi level in the gap. Around the Sr vacancy (2−), its 12 nearest P (at first 3.36 to 3.77 Å away) move by under 0.05 Å on average.", "Interstitial Sr (3+) and Sr on P (4+) are left out, since each doesn't hold that charge here, and takes electrons from the valence band or from distant atoms. The Si vacancy (3−), P on Sr (5−), P on Sr (4−), Sr on P (3−) and Sr on P (2−) are left out, since each doesn't hold that charge here, and gives electrons to the conduction band or to distant atoms. Whether a defect holds a charge was tested only in PBEsol or r²SCAN, so a state that is left out might be held with the Fermi level between r²SCAN's band edge and HSE06's. The n-type limit lies beyond r²SCAN's own band edge, so such a state could pin the Fermi level sooner. A hole or an electron in a wide orbital that is made of a band's own states is taken to move with that band's edge from r²SCAN to HSE06. The formation energies above include that change, which is 0.56 eV for interstitial Si (4+), 0.08 eV for interstitial P (2−, spin 1/2), 0.16 eV for P on Sr (3−) and 0.08 eV for P on Sr (2−, spin 1/2).", "The remaining notes are on the crystal's structure and ground state.", "At its size, the gap in r²SCAN is typically 20 to 40% too narrow, by our tests, and can be under half the real one."]}, "run_times": {"this_property": ["Our DFT code, r²SCAN single point (18 atoms, 36 k-points): 31 s on 4 vCPUs (AMD EPYC).", "Our DFT code, HSE06 single point with band energies (18 atoms, 45 k-points, bands at 5 k-points): 3.4 min on 32 vCPUs (AMD EPYC).", "Our DFT code, r²SCAN single point with band energies (18 atoms, 60 k-points, bands at 4 k-points): 13 s on 16 vCPUs (AMD EPYC).", "Our DFT code, r²SCAN DFPT Γ-point phonons, permittivity and Born charges with their ground state (18 atoms, 80 k-points, further k-points of its own for the field's response): 3.3 min on 16 vCPUs (AMD EPYC).", "pydefect, finite-size charge corrections, 147 runs: 2 to 5 s each on 4 vCPUs, summing to 6.0 min.", "Its runs, timed or not, include those on the perfect crystal, and any on an element, but not those behind its hull of competing phases."]}}